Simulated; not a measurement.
{"formula": "La3VO6", "space_group": "Cmc2_1", "property": "electronic permittivity and Born charges", "method": {"name": "HSE06 perturbation theory, with the ions held, on the structure from r²SCAN+U (U = 1 eV on V), in its magnetic order", "program": "dft", "known_error": "In our tests of HSE06 on 15 magnetic insulators, beside four in which it gave no value or didn't finish, the electronic permittivity was typically 6% from the measured one, and no crystal's mean error was much over 10%, except in two compounds of Eu, whose values were 20 and 51% too high."}, "notes": ["The indices and the reflectance, at normal incidence, hold well below the gap and above the vibrations, and the polarisability is by Clausius and Mossotti's relation. A single permittivity is a mean over directions, and the single index and the reflectance follow from the mean electronic permittivity. The principal indices are listed lowest first, and the birefringence is their spread.", "Tensors have x along a and y in the plane of a and b, and a Born tensor is that of the atom at its site's listed position, with a row for each direction of the field. An element's sites are numbered in the structure's order.", "The structure's stability wasn't tested in HSE06.", "The remaining notes are on the crystal's structure and ground state.", "In our tests on oxides, the gap in r²SCAN with a U missed measured ones by 0.5 eV on average, and was about as often too wide as too narrow.", "r²SCAN+U can choose the wrong magnetic order, or give one to a crystal that really has none."], "caution": "Some of these results are doubtful; see the notes after them.", "values": {"electronic_permittivity": 4.04, "refractive_index": 2.01, "principal_refractive_indices": [1.996, 2.003, 2.034], "birefringence": 0.038, "reflectance_below_the_gap": 0.113, "electronic_polarisability_Å3_per_formula_unit": 19.2, "electronic_permittivity_tensor": [[3.98, 0, 0], [0, 4.01, 0], [0, 0, 4.14]], "born_charges_e": [{"site": "La1", "mean": 4.0, "tensor": [[3.72, 0, 0], [0, 4.12, -0.26], [0, -0.13, 4.16]]}, {"site": "La2", "mean": 4.14, "tensor": [[4.29, 0.43, 0.4], [0.32, 4.01, -0.03], [0.11, -0.1, 4.13]]}, {"site": "V", "mean": 3.24, "tensor": [[2.81, 0, 0], [0, 3.08, 0], [0, 0.18, 3.84]]}, {"site": "O1", "mean": -2.66, "tensor": [[-2.11, 0, 0], [0, -2.18, -0.14], [0, -0.17, -3.69]]}, {"site": "O2", "mean": -2.48, "tensor": [[-2.24, 0, 0], [0, -3.02, -0.24], [0, -0.13, -2.18]]}, {"site": "O3", "mean": -2.54, "tensor": [[-2.64, 0.48, -0.22], [0.56, -2.63, -0.07], [-0.07, -0.16, -2.34]]}, {"site": "O4", "mean": -2.66, "tensor": [[-2.74, -0.1, -0.17], [-0.07, -2.38, -0.17], [-0.15, -0.18, -2.85]]}]}, "structure": {"cell": {"a": 9.417, "b": 11.841, "c": 5.742}, "sites": [["La", "4a", 0, 0.1051, 0], ["La", "8b", 0.1945, 0.3928, 0.0368], ["V", "4a", 0, 0.3074, 0.5739], ["O", "4a", 0, 0.286, 0.2439], ["O", "4a", 0, 0.453, 0.7151], ["O", "8b", 0.1518, 0.2391, 0.7425], ["O", "8b", 0.1593, 0.012, 0.2712]], "relaxed_in": "r²SCAN+U (U = 1 eV on V)", "starting_structure": "a calculated one from the Alexandria database"}, "ground_state": {"method": "r²SCAN+U", "program": "dft", "energy_above_hull_meV_per_atom": 64, "magnetic_order": "ferromagnetic", "kind_of_order_is_decided_in_this_method": false}, "notes_on_the_results": {"notes": ["Where the gap without exact exchange is narrow or closed, as it is here, HSE06's electronic permittivity can be far off.", "The remaining notes are on the crystal's structure and ground state.", "The magnetic order is undecided, since the lowest states are too close to rank with confidence.", "The gap depends on the order: in r²SCAN+U and on the same k-points, another state, with opposed spins and no net moment, has a gap that is 0.11 eV wider."]}, "run_times": {"this_property": ["HSE06 single point (20 atoms, 32 k-points, spin-polarised): 7.3 min on 16 vCPUs (AMD EPYC).", "HSE06 DFPT permittivity and Born charges with their ground state (20 atoms, 32 k-points, further k-points of its own for the field's response, spin-polarised): 5.2 min on 32 vCPUs (AMD EPYC).", "Together these used 4.7 vCPU-hours."]}}